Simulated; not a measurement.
{"formula": "PrOI", "space_group": "P4/nmm", "property": "one free layer's structure and bands, and the energy to peel it off the crystal", "method": {"name": "r²SCAN+rVV10, with HSE06 for the gap that is marked so", "program": "our DFT code", "known_error": "In our tests its exfoliation energies lay within the wide scatter of measurements for three crystals and 35% under the one measurement for a fourth, the gaps of 11 monolayers were on average a fifth narrower than tunnelling spectra give on a substrate (which itself narrows them), and the ionisation energies of three dichalcogenides were within 0.15 eV of the usual values on a substrate, so that with the narrow gaps their affinities came out 0.4 to 0.6 eV too large, while wide-gap BN's ionisation energy was 1.5 eV too small. Those tests were all without HSE06."}, "notes": ["The band edges leave out the 4f levels of Pr, which may really lie in the gap and set the ionisation energy or the affinity.", "The layer's values leave out spin–orbit coupling, which can narrow a gap by several tenths of an eV, and move its edges, where they have I states.", "The shortest contact between the crystal's layers is I–I.", "The layer was relaxed with about 14 Å of vacuum between its images, keeping its symmetry, and wasn't tested for distortions or unstable vibrations. Its cell is converged to about 0.3% by its stress, with any steps made between relaxations in fixed cells.", "The space group and the ground state are the bulk crystal's, as are the sizes of the errors in the later notes, though their warnings about the method hold for the layer too.", "The remaining notes are on the crystal's structure and ground state.", "Pr is calculated as trivalent, with its 4f electrons held in the core, so their moment and levels are left out. Its PAW file is pslibrary's, regenerated with an added f projector that was set by agreement with VASP.", "Pr's filled 4f level can really lie above the anions' bands, and narrow the gap greatly.", "The gap in r²SCAN+rVV10 is usually too narrow, unless a real 4f level lies inside it.", "With spin–orbit coupling a gap in r²SCAN+rVV10 is usually too narrow, so it needn't be nearer the real one than the gap without.", "The ground state's values with spin–orbit coupling are our DFT code's without it, plus the changes that VASP finds in r²SCAN, since our DFT code can't add it with our PAW files that hold 4f electrons in the core."], "caution": "Some of these results are doubtful; see the notes after them.", "values": {"exfoliation_energy_meV_per_Å2": 16.1, "exfoliation_energy_meV_per_atom": 45, "layer_band_gap_eV": 4.22, "layer_gap_is_direct": false, "layer_least_direct_gap_eV": 4.58, "layer_valence_top_at": "a point 0.6 of the way from Γ to X", "layer_conduction_bottom_at": "a point 0.7 of the way from Γ to M", "layer_band_gap_hse06_eV": 4.86, "layer_ionisation_energy_eV": 6.86, "layer_electron_affinity_eV": 2.64, "layer_magnetic_order_without_4f_moments": "none", "layer_thickness_between_outermost_nuclei_Å": 6.16, "layer_strain_when_freed_percent": -0.2, "layer_spacing_in_the_crystal_Å": 9.2, "shortest_contact_between_layers_Å": 4.24}, "structure": {"free_layer": {"layer_group_in_its_standard_setting": "p4/nmm", "cell": {"a": 4.099, "b": 4.099, "gamma": 90.0}, "columns": ["element", "x", "y", "height_Å"], "atoms": [["Pr", 0.5, 0.5, -1.184], ["Pr", 0.0, 0.0, 1.184], ["O", 0.0, 0.5, 0.0], ["O", 0.5, 0.0, 0.0], ["I", 0.0, 0.0, -3.081], ["I", 0.5, 0.5, 3.081]], "relaxed_in": "r²SCAN+rVV10"}, "bulk_crystal": {"origin_choice": 2, "cell": {"a": 4.107, "c": 9.202}, "sites": [["Pr", "2c", 0.25, 0.25, 0.1282], ["O", "2a", 0.75, 0.25, 0], ["I", "2c", 0.25, 0.25, 0.668]], "relaxed_in": "r²SCAN+rVV10", "starting_structure": "a measured one from the Crystallography Open Database"}}, "ground_state": {"method": "r²SCAN+rVV10", "program": "our DFT code", "energy_above_hull_meV_per_atom": 0, "magnetic_order_without_4f_moments": "none"}, "notes_on_the_results": {"notes": ["Where the edges lie is less sure than the gap, since other valleys may come close.", "In HSE06, by our DFT code, at the same positions and without spin–orbit coupling, the layer's gap is 4.86 eV, indirect by 0.29 eV. The crystal's gap in HSE06 is 4.69 eV.", "The remaining notes are on the crystal's structure and ground state.", "The ground state's band edges weren't searched for again with spin–orbit coupling, so its gap with that may be too wide."]}, "run_times": {"this_property": ["Our DFT code, r²SCAN+rVV10 single point, 4 runs (6 atoms): from 6 s (108 k-points) to 12 s (36 k-points, cell with vacuum) on 4 vCPUs (AMD EPYC), summing to 32 s.", "Our DFT code, r²SCAN+rVV10 relaxation in a fixed cell, 3 runs (6 atoms, 36 k-points, cell with vacuum): from 8 s (5 steps) to 14 s (4 steps) on 4 vCPUs (AMD EPYC), summing to 33 s.", "Our DFT code, r²SCAN+rVV10 single point with band energies, 6 runs (6 atoms, 36 k-points, cell with vacuum): from 5 s (bands at 10 k-points) to 12 s (bands at 44 k-points) on 4 vCPUs (AMD EPYC), summing to 59 s.", "Our DFT code, HSE06 single point with band energies, 2 runs (6 atoms): 28 s (36 k-points, bands at 3 k-points) and 50 s (25 k-points, bands at 5 k-points, cell with vacuum) on 16 vCPUs (AMD EPYC).", "Together these used 29 vCPU-minutes."]}}